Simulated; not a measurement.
{"film": "amorphous Ga–Zn oxide (Ga:Zn = 5:1)", "defect": "an oxygen vacancy", "method": "Plane-wave PAW DFT in VASP 6.6.1, with the potentials In_d, Ga_d_GW, Zn, O and H, at 450 eV, in a periodic amorphous cell of about 72 metal atoms, made self-consistent at the one k-point (¼, ¼, ¼). Each run begins with a rough one in PBEsol, which in a charged cell gives a BRMIX warning, as it starts from neutral atoms. Every run is a single point at a structure that r²SCAN relaxed in our DFT code, in a cell that a learned potential had quenched. A defect's structure is a minimum from a search about one site. It needn't be the lowest there, nor its charge the stable one. The cell has one defect for about 100 O, and a uniform background cancels any charge. Its O are matched to the perfect film's by the least movement, which also names any vacant site, and a distance from the defect is from the nearest of that site and its H. r²SCAN and LAK are meta-GGAs, and HSE06 is a screened hybrid. A hyperfine coupling, as ESR or ENDOR sees it, is between the cell's one unpaired electron and a nucleus, with the atoms at rest, scalar relativity and no spin–orbit coupling. It has an isotropic (Fermi contact) part and a dipolar one, and its principal values include both. The core's polarisation is included for O, and left out for the metals. The nuclear g-factors are 5.586 for ¹H, −0.758 for ¹⁷O, 1.231 for ¹¹⁵In, 1.344 for ⁶⁹Ga and 0.350 for ⁶⁷Zn, from PySCF's table. An atom's spin is that within its own sphere, so the atoms' spins add up to less than one, and H's small sphere holds only about 37% of a neutral H atom's. The spread is the share of the atoms over which the spin lies, by the participation ratio of their spins' sizes. The pattern's standard deviation is that in field of all the ESR lines together, resolved splittings included, from the couplings of all the cell's In, Ga and H, taken as those isotopes, over all directions, at a g of 2 and in a much greater field. It isn't one line's width, and where one nucleus gives most of it, ESR may see separate lines. In, Ga and Zn count as bonded to O within 2.65, 2.35 and 2.5 Å, and to H within 2.45, 2.2 and 2.25, and H to O within 1.3.", "film's_making": "The film is modelled by 8 cubic, periodic and stoichiometric cells of 174 atoms, with no surface and no hydrogen of their own. A learned potential cooled each from a melt, at 10 K/ps from 1,900 to 700 K, at no pressure. r²SCAN relaxed the cells to zero pressure, though a cube keeps a shear stress of about 1 GPa, and aged them: it put a vacancy (neutral, and +2) or a proton at each O, or a hydride beside each metal atom, relaxed, undid that and relaxed again, and kept any form that was over 0.04 eV lower with no O–O or metal–metal bond. A wider search can still find lower ones. A sputtered or ALD film isn't made so, and its structure may differ.", "known_errors": "Such a form is almost never the stable one, and many sites have none. Of about 2,100, 99% lay over the mean of the two neighbouring charges in HSE06, and a neutral H atom by 1.7 to 3.2 eV. In eight small radicals in r²SCAN, each element's largest principal values were on average within 3% of those of PySCF with all electrons. In another, whose spin lies in a p orbital of O, r²SCAN's isotropic part there was 50% too large, and HSE06's 4%. At a Zn with spin in its d shell, the core's term that is left out can exceed the isotropic coupling. In six defects' cells in r²SCAN, four k-points moved the largest isotropic coupling by at most 3%, though in three the gap closed, so a larger cell, which wasn't tried, might not hold the electron so. LAK's and HSE06's values are at r²SCAN's structure, and would differ at their own. No second code has repeated a film.", "lab_check": "Against the largest principal values at ten nuclei, of interstitial Zn in ZnSe, H in CaF₂, muonium in MgO and the radicals ZnH, GaO and InO, HSE06's median miss was 5%, with eight within 30%, which passes our bars of 15% and three quarters. r²SCAN's was 5%, and LAK's 6%. But the only Ga and In among them, in GaO and InO, were 46 and 68% too small in HSE06, 30 and 44% in r²SCAN, and 10 and 12% in LAK. We found no measured coupling of a vacancy, or in a film.", "series": "Hyperfine couplings: oxygen vacancies in amorphous Ga–Zn oxide (Ga:Zn = 5:1)", "cell": {"name": "cell 2, site 131", "atoms_with_no_defect": "Ga60 Zn12 O102", "side_Å": 12.89, "film's_density_g/cm³": 5.2}, "charge": "+1", "metals_about_the_vacant_site_in_the_perfect_film": "Ga2Zn", "electrons": "one more than O²⁻, OH⁻, H⁻ and H₂ need", "spin's_spread": {"r²SCAN": 0.039, "LAK": 0.039, "HSE06": 0.035}, "atom_with_the_most_spin_in_its_sphere": {"r²SCAN": "Ga 50", "LAK": "Ga 50", "HSE06": "Ga 50"}, "nuclei,_which_are_any_H_and_the_atoms_with_the_most_spin_or_contact_density": [{"nucleus": "⁶⁹Ga of atom 50", "neighbours": "O at 1.85, 1.89 and 1.91 Å; nearest metal Ga at 3.04 Å", "from_the_defect_Å": 1.89, "in_the_perfect_film": "O at 1.83, 1.84, 1.87 and 1.88 Å; nearest metal Ga at 3.00 Å", "moved_from_there_Å": 0.13, "spin_in_s,_p_and_d": {"r²SCAN": "0.100 0.085 0.015", "LAK": "0.101 0.084 0.014", "HSE06": "0.104 0.088 0.018"}, "isotropic_coupling_MHz": {"r²SCAN": 1979, "LAK": 2009, "HSE06": 2018}, "principal_values_MHz": {"r²SCAN": [1918, 1925, 2092], "LAK": [1945, 1950, 2130], "HSE06": [1955, 1961, 2137]}}, {"nucleus": "¹⁷O of atom 130", "neighbours_(and_how_many_O_each_metal_has)": "Ga at 1.84 Å (4 O), Ga at 1.85 Å (3 O), Zn at 2.08 Å (4 O)", "from_the_defect_Å": 2.9, "in_the_perfect_film": "Ga at 1.83 Å (4 O), Ga at 1.85 Å (4 O), Zn at 2.04 Å (4 O)", "moved_from_there_Å": 0.06, "spin_in_s,_p_and_d": {"r²SCAN": "0.009 0.098 0.000", "LAK": "0.009 0.101 0.000", "HSE06": "0.010 0.094 0.000"}, "isotropic_coupling_MHz": {"r²SCAN": -80, "LAK": -84, "HSE06": -81}, "principal_values_MHz": {"r²SCAN": [-60, -60, -120], "LAK": [-64, -65, -121], "HSE06": [-61, -62, -120]}}, {"nucleus": "⁶⁹Ga of atom 44", "neighbours": "O at 1.87, 1.88, 1.89 and 1.89 Å; nearest metal Ga at 2.92 Å", "from_the_defect_Å": 1.98, "in_the_perfect_film": "O at 1.89, 1.89, 1.94, 1.94 and 1.94 Å; nearest metal Ga at 2.90 Å", "moved_from_there_Å": 0.17, "spin_in_s,_p_and_d": {"r²SCAN": "0.021 0.025 0.010", "LAK": "0.019 0.023 0.010", "HSE06": "0.020 0.026 0.011"}, "isotropic_coupling_MHz": {"r²SCAN": 407, "LAK": 380, "HSE06": 381}, "principal_values_MHz": {"r²SCAN": [385, 387, 448], "LAK": [357, 358, 425], "HSE06": [359, 361, 424]}}, {"nucleus": "¹⁷O of atom 125", "neighbours_(and_how_many_O_each_metal_has)": "Ga at 1.88 Å (4 O), Ga at 1.89 Å (3 O), Ga at 1.95 Å (5 O)", "from_the_defect_Å": 3.02, "in_the_perfect_film": "Ga at 1.87 Å (4 O), Ga at 1.87 Å (4 O), Ga at 1.97 Å (4 O)", "moved_from_there_Å": 0.06, "spin_in_s,_p_and_d": {"r²SCAN": "0.007 0.040 0.000", "LAK": "0.007 0.043 0.000", "HSE06": "0.008 0.040 0.000"}, "isotropic_coupling_MHz": {"r²SCAN": -68.3, "LAK": -67.1, "HSE06": -67.7}, "principal_values_MHz": {"r²SCAN": [-59.8, -60.1, -85.0], "LAK": [-58.7, -59.1, -83.5], "HSE06": [-59.0, -59.3, -84.8]}}, {"nucleus": "⁶⁹Ga of atom 52", "neighbours": "O at 1.84, 1.85, 1.88 and 1.88 Å; nearest metal Ga at 2.97 Å", "from_the_defect_Å": 4.73, "in_the_perfect_film": "O at 1.84, 1.85, 1.87 and 1.88 Å; nearest metal Ga at 3.01 Å", "moved_from_there_Å": 0.09, "spin_in_s,_p_and_d": {"r²SCAN": "0.004 0.004 0.001", "LAK": "0.003 0.004 0.001", "HSE06": "0.003 0.004 0.001"}, "isotropic_coupling_MHz": {"r²SCAN": 73.3, "LAK": 64.3, "HSE06": 63.6}, "principal_values_MHz": {"r²SCAN": [70.1, 70.8, 79.1], "LAK": [60.9, 61.6, 70.3], "HSE06": [60.5, 61.2, 69.2]}}, {"nucleus": "⁶⁹Ga of atom 11", "neighbours": "O at 1.88, 1.92, 1.92, 1.99 and 2.00 Å; nearest metal Ga at 2.72 Å", "from_the_defect_Å": 3.74, "in_the_perfect_film": "O at 1.86, 1.89, 1.92, 1.97 and 2.06 Å; nearest metal Ga at 2.71 Å", "moved_from_there_Å": 0.12, "spin_in_s,_p_and_d": {"r²SCAN": "0.002 0.001 0.000", "LAK": "0.002 0.001 0.000", "HSE06": "0.002 0.001 0.000"}, "isotropic_coupling_MHz": {"r²SCAN": 34.5, "LAK": 29.8, "HSE06": 30.0}, "principal_values_MHz": {"r²SCAN": [33.3, 33.6, 36.5], "LAK": [28.6, 29.0, 31.9], "HSE06": [28.8, 29.1, 32.0]}}], "ESR_pattern's_standard_deviation_mT": {"whole": {"r²SCAN": 80.8, "LAK": 81.8, "HSE06": 82.2}, "without_the_nucleus_that_adds_most": {"r²SCAN": 16.7, "LAK": 15.6, "HSE06": 15.6}}, "run_times": ["r²SCAN single point with spin, and hyperfine couplings, in VASP (173 atoms): 1,646 s on 16 vCPUs (Intel Xeon).", "LAK single point with spin, and hyperfine couplings, in VASP (173 atoms): 1,468 s on 16 vCPUs (Intel Xeon).", "HSE06 single point with spin, and hyperfine couplings, in VASP (173 atoms): 4,159 s on 32 vCPUs (AMD EPYC)."]}